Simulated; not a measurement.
{"step": "RhCp(CO)2* → Rh(CO)2* + (Cp)*", "covered_by": "CO*, 9 in the cell, or 5.7 a nm²", "abbreviations": {"Cp": "cyclopentadienyl, C5H5"}, "face": "Rh(111)", "about": "Part of a network of reactions for the thermal atomic layer deposition of Rh on itself. The slab was cut from the crystal at rev-vdW-DF2's lattice (a = 3.811 Å), and is 6.6 Å thick, with its lowest 50% of atoms held. In rev-vdW-DF2's tests of this slab with Cl, CO and an adatom, a finer k-mesh than the energies' moved an energy of adsorption by up to 0.01 eV (0.6%), a wider cell (where the site was the same) by 0.04 eV (2.1%), and more held layers by 0.06 eV (3.0%), where the percentages are of those energies' mean size. The clean slab has no moment in rev-vdW-DF2, but r²SCAN+rVV10 has a magnetic state that is 3 meV an atom lower, which isn't used.", "method": "Plane-wave PAW DFT in our DFT code. rev-vdW-DF2 made the structures and vibrations, from starts that learned potentials proposed, and r²SCAN+rVV10, optB88-vdW and RPBE are single points on those structures. optB88-vdW is close kin to rev-vdW-DF2, so their agreement shows little. RPBE has no dispersion, so it binds large fragments too weakly, to the slab and to each other. A star marks what is adsorbed. Energies are electronic, with no zero-point energy unless they say so. PET-MAD ran with D3 dispersion. The slab is Rh100, with its lowest 50 atoms held, in a cell of 1.57 nm² by 25 Å, with a dipole correction. Its k-mesh is 2×2 shifted for structures and 3×3 for energies, which are extrapolated from a Gaussian smearing of 0.2 eV. Each energy had a search for lower electronic states. rev-vdW-DF2's also tested for a magnet, and the other methods have spin only where it found one. In a bond or a structure the slab's atoms are marked (s) and the layer's (l), and z is from the slab's highest atom under the layer alone. Atoms count as bonded within 1.22 times the sum of their covalent radii plus 0.1 Å, and hollows of different stacking aren't told apart. Wavenumbers are with the slab held still, so by the reduced mass the stretch of a bond to one of its atoms is too low, by up to about half where that atom is much the lighter. The layer is held still too, so the stretch of a heavy atom's bond to one of its light atoms can be several times too low. The layer's copies are spectators, and whatever the equation names is added to them. Every structure has that same count, which stay whole on the slab but are arranged anew, and its energy is taken against the layer alone, as its own search arranged it, which needn't be the lowest way. What is added can squeeze the spectators into the rest of a small cell, which can cost more than on a wide face at this coverage. Only a metal atom that is added, bare or in a complex, may bond to spectators, and not if one of its ligands is their like. Any other bond to one counts as another species, and so as another step. Whether such a layer would form, or last at a process's temperature, isn't tested here. Each reactant and product is at its lowest found, in a cell of its own with the whole layer. But RhCp(CO)2* was sought by landing the free molecule, so a lower form may lie behind a barrier. A path may pass through such a form, and the values still count from the given one.", "the_layer_alone_in_rev-vdW-DF2": {"copies_by_their_bonds": {"C to 3 Rh": 9}}, "search": "The learned potential PET-MAD began 64 scans, tried tops in 160 further arrangements of the spectators, and refined the lowest. DFT tried 3 of its lowest paths, and a lower one may exist. Moves between sites, of the spectators too, are taken to be faster than the step.", "known_errors": ["Against 15 barriers of small molecules on Ru, Rh, Ir and NiAl, derived from measurements (three are those of functionals that match molecular beams, one of them RPBE), the mean absolute error was 0.41 eV (46% of the mean size) in rev-vdW-DF2, 0.50 (55%) in r²SCAN+rVV10, 0.35 (39%) in optB88-vdW and 0.16 (18%) in RPBE. On average rev-vdW-DF2 put the 7 from the gas 0.56 eV (77%) too low, the 5 splittings on the surface 0.29 eV (31%) too low and the 3 recombinations 0.28 eV (22%) too high. In rev-vdW-DF2, 29 differences between them of over 0.2 eV (0.87 on average) were 58% off, and 86% had the right sign. So rev-vdW-DF2 missed our pass mark (0.2 eV and 25%, with differences under 50% off and 85% right in sign). RPBE met it. Trends between faces are barely tested. No measured case had a halogen, a precursor or a large ligand, or was on Mo or a silicide.", "In all 26 whole reactions that were checked against tabulated enthalpies (of metal halides, carbonyls and RuO₄), all four methods put the way from the gaseous precursor to the film too far uphill, by a mean 1.6 to 1.9 eV a molecule (47% to 57% of the mean size). Their spread doesn't show this error, and how it's shared among the steps is unknown.", "That check is of clean faces. Among spectators only two values were checked, water's binding among O on Ru and CO's barrier to burning among O on Rh (with 0.44 of a layer, against the measured 0.5), and the mean absolute error was 0.18 eV (20% of the mean size) in rev-vdW-DF2, 0.33 (37%) in r²SCAN+rVV10, 0.18 (21%) in optB88-vdW and 0.27 (30%) in RPBE. These are too few for a pass.", "A lower arrangement may exist. A fragment that is no step's reactant has seldom had such a start.", "Of 161 random states and tops on covered faces, a search twice as long from another seed found one lower by over 0.1 eV for 29 (18%), by 1.12 eV at most, and only a higher one for 25. It found one for 1 of the 2 that had none.", "In 14 random cases with no spin in the narrower cells, VASP's r²SCAN+rVV10 gave the saddles' heights over their two ends within 0.008 eV of this program's on average (1.0% of their mean size), and 0.04 eV at worst."], "outcome": "The top is a saddle that was converged on DFT's forces, with a negative curvature along its mode. DFT relaxations from its two sides gave the structures before and after it. Those could stop at 0.05 eV/Å, so either may be a shelf and no true minimum. It's the highest point of a path of several stages, not all of which DFT followed. The reactants are still whole on both sides of this saddle, so it only changes how they're bound. A further search went on from there towards the products, and its top lies 0.31 eV lower in rev-vdW-DF2.", "top_above_the_reactants_eV": {"covered": {"rev-vdW-DF2": 0.7, "r²SCAN+rVV10": 0.7, "optB88-vdW": 0.68, "RPBE": 0.93, "range": "0.25 eV, 33% of their mean size (0.02 eV without RPBE)"}}, "top_above_the_free_molecule_eV": {"covered": {"rev-vdW-DF2": -2.69, "r²SCAN+rVV10": -3.22, "optB88-vdW": -2.79, "RPBE": -0.18, "range": "3.04 eV, 137% of their mean size (0.53 eV without RPBE)", "signs": "agree"}, "clean": {"rev-vdW-DF2": -2.74, "r²SCAN+rVV10": -3.22, "optB88-vdW": -2.74, "RPBE": -0.79}}, "rise_of_the_top_from_the_clean_face_eV": {"rev-vdW-DF2": 0.05, "r²SCAN+rVV10": 0.0, "optB88-vdW": -0.05, "RPBE": 0.6, "range": "0.65 eV, 371% of their mean size (0.10 eV without RPBE)", "signs": "differ"}, "entrance": "PET-MAD pressed the molecule through the layer onto the slab and lifted it off in several ways, and DFT relaxed only the highest point of the lowest one or two, with the height of its centre held and springs that keep its bonds from stretching far, which can raise it. A point whose layer then moved by over 0.8 Å is passed over, so the easiest way in may be lower. It lay 3.7 Å from the slab, and at -0.53 eV against the free molecule in rev-vdW-DF2. So no clear barrier over the gas was seen, but the potential may hide one further in.", "rates": {"about": "By transition-state theory, at kT/h over the highest in free energy of the top and the two sides, with no tunnelling, diffusion or count of equivalent paths. Where two fragments meet, a constant is per site, and is to be multiplied by both coverages. The adsorbate's atoms vibrate harmonically on a rigid slab, with imaginary modes and those under 50 cm⁻¹ raised to that, which understates the entropy of what is loosely bound. They leave out the layer's own vibrations and the entropy of its arrangements. The products apart have no energy here, so no rise to them is counted.", "°C": [200, 300, 400], "forward": {"rev-vdW-DF2_zero_point_change_to_the_top_eV": -0.09, "rev-vdW-DF2_prefactor_over_the_top_at_300_°C_per_s": "4.2e+12", "log10_rate_constant_per_s": {"rev-vdW-DF2": [6.0, 7.2, 8.1], "r²SCAN+rVV10": [6.1, 7.2, 8.1], "optB88-vdW": [6.2, 7.4, 8.2], "RPBE": [3.6, 5.2, 6.4], "range": [2.6, 2.2, 1.8], "range_without_RPBE": [0.2, 0.2, 0.1]}}, "from_the_gas": {"about": "Of an ideal gas that is trapped at every collision, and then either leaves or takes this step, on 15 sites a nm². It assumes a free way to where the path begins, which may be a ready hole in the layer, so the real chance may be orders of magnitude lower.", "collisions_per_site_and_s_at_10_Pa": [5400.0, 4900.0, 4500.0], "log10_chance_per_collision_if_the_way_in_is_free": {"rev-vdW-DF2": [0.0, 0.0, 0.0], "r²SCAN+rVV10": [0.0, 0.0, 0.0], "optB88-vdW": [0.0, 0.0, 0.0], "RPBE": [-4.1, -4.4, -4.6], "range": [4.1, 4.4, 4.6], "range_without_RPBE": [0.0, 0.0, 0.0]}}}, "in_rev-vdW-DF2": {"apart": {"RhCp(CO)2*": "Rh to 3 Rh; C to 1 Rh (×2)"}, "along_the_path": {"before": {"eV_against_the_top_on_the_structures_mesh": -0.66, "parting_Rh1–C10_Å": 2.25, "bonded": "Rh to 3 Rh; C to 1 Rh (×2)"}, "top": {"eV_against_the_top_on_the_structures_mesh": 0.0, "parting_Rh1–C10_Å": 2.17, "bonded": "Rh to 3 Rh; C to 1 Rh (×2)"}, "after": {"eV_against_the_top_on_the_structures_mesh": -0.51, "parting_Rh1–C10_Å": 2.18, "bonded": "Rh to 3 Rh; C to 1 Rh (×4)"}}, "at_the_top": {"bonds_to_the_slab_Å": {"Rh1–Rh(s)": [2.5, 2.72, 2.74], "C12–Rh(s)": [1.97], "C14–Rh(s)": [1.97]}, "own_bonds_Å": {"Rh1–C2": 2.37, "C2–C4": 1.45, "C4–C6": 1.42, "Rh1–C8": 2.33, "C6–C8": 1.45, "Rh1–C10": 2.17, "C2–C10": 1.43, "C8–C10": 1.43, "Rh1–C12": 2.04, "C12–O13": 1.17, "Rh1–C14": 2.05, "C14–O15": 1.17}, "bader_charge_e": 0.13, "bader_charges_e": {"Rh1": 0.4, "C2": -0.08, "C4": -0.08, "C6": -0.08, "C8": -0.09, "C10": -0.09, "C12": 0.87, "O13": -1.06, "C14": 0.87, "O15": -1.05}, "work_function_eV": {"the_layer_alone": 6.86, "with_it": 6.16}, "wavenumbers_cm-1": "108i 65 81 83 91 104 113 149 176 188 210 220 331 338 385 392 425 425 457 552 564 675 710 771 795 810 865 885 960 975 1006 1043 1076 1215 1277 1295 1362 1397 1838 1856 2967 3007 3131 3146 3150", "to_the_nearest_spectators_Å": ["H3–O(l) 2.39", "H9–O(l) 2.42", "H7–O(l) 2.77"], "structure_Å": "Rh1 0.00 0.00 2.02; C2 -0.83 1.82 3.28; H3 -0.14 2.63 3.51; C4 -2.02 1.95 2.46; H5 -2.47 2.92 2.18; C6 -2.69 0.70 2.48; H7 -3.74 0.53 2.22; C8 -1.92 -0.20 3.32; H9 -2.22 -1.21 3.59; C10 -0.87 0.55 3.93; H11 -0.23 0.23 4.75; C12 1.99 0.45 2.00; O13 2.77 0.56 2.86; C14 0.56 -1.97 2.01; O15 0.84 -2.68 2.91; Rh(s) -0.93 0.50 -0.25; Rh(s) 0.44 -1.86 0.05; Rh(s) 1.80 0.49 0.04; O(l) 1.82 3.55 2.50; O(l) -2.21 -3.38 2.51; O(l) -6.04 2.04 2.58"}}, "notes": ["On the clean face, the reactants are still whole on both sides of the saddle, so it only changes how they're bound. "], "run_times": ["a search for a fragment's layers with the learned potential PET-MAD (162 atoms): 3,281 s on 16 vCPUs (AMD EPYC).", "anneals by molecular dynamics, and relaxations with a learned potential, and not DFT (118 atoms): 119 s on one shared H100.", "relaxations with a learned potential, and not DFT (118 atoms): 2 s on one shared H100.", "rev-vdW-DF2 relaxation of a slab in our DFT code, 4 runs (118 atoms): 148 to 1,410 s each on 16 vCPUs (AMD EPYC, Intel Xeon).", "rev-vdW-DF2 single point on a slab in our DFT code, with a search for lower electronic states, 3 runs (118 to 133 atoms): 72 to 1,216 s each on 16 vCPUs (AMD EPYC).", "a search for a fragment's poses with the learned potential PET-MAD (115 atoms): 945 s on 16 vCPUs (AMD EPYC).", "a search for a step's saddles with the learned potential PET-MAD, 3 runs (115 to 133 atoms): 3,706 to 9,183 s each on 16 vCPUs (AMD EPYC).", "a search for a fragment's poses among spectators with the learned potential PET-MAD (133 atoms): 1,522 s on 16 vCPUs (AMD EPYC).", "rev-vdW-DF2 search for a saddle and its ends in our DFT code, with the learned potential PET-MAD choosing the steps, 2 runs (133 atoms): 3,791 to 5,363 s each on 16 vCPUs (AMD EPYC, Intel Xeon).", "r²SCAN+rVV10 single point on a slab in our DFT code, with a search for lower electronic states, 2 runs (118 to 133 atoms): 365 to 504 s each on 16 vCPUs (AMD EPYC).", "optB88-vdW single point on a slab in our DFT code, with a search for lower electronic states, 2 runs (118 to 133 atoms): 139 to 162 s each on 16 vCPUs (AMD EPYC).", "RPBE single point on a slab in our DFT code, with a search for lower electronic states, 2 runs (118 to 133 atoms): 99 to 177 s each on 16 vCPUs (AMD EPYC, Intel Xeon).", "rev-vdW-DF2 force constants of an adsorbate by finite differences in our DFT code, 3 runs (133 atoms): 1,251 to 3,104 s each on 16 vCPUs (AMD EPYC, Intel Xeon)."]}